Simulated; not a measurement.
{"formula": "Zr4Co2In5", "space_group": "P2/m", "property": "surface energy and work function", "of": {"face": "(0 0 1)", "termination": "half a plane of In, with In at 1.30 Å and Zr at 1.40 Å beneath it as cut"}, "method": {"name": "r²SCAN on a slab", "program": "dft", "known_error": "In our r²SCAN tests on four faces of Fe and Ni, work functions were 0.25 to 1.0 eV too low, and Fe's mean surface energy matched measurement; other magnets' are untested."}, "notes": ["Those differ slightly, which adds to the error of any difference between the runs, and can by itself fail a check.", "The slab was started in the crystal's magnetic order, and no other was tried at the face.", "The surface stress is rough: in our test on one face of a metal, it went from 0.8 to 1.9 N/m with the mesh and the thickness.", "The moments are sizes, for each element's outermost atoms, however deep those lie. Each is within a sphere whose radius is about 0.4 of its atom's shortest bond, so a change in that bond at the face changes the value by that alone.", "The cut leaves half of one plane on each side, and a face that ends in a whole plane can have very different values.", "The cut breaks 24.4 Zr–In (3.13 to 3.18 Å) and 12.2 In–In (2.96 to 3.40 Å) bonds per nm², for the two new faces together.", "The slab is bare and stoichiometric. A learned potential (PET-OMat) chose its cut and starting positions, from which r²SCAN relaxed it. A reconstruction may have been missed, and no other thickness was tried.", "The remaining notes are on the crystal's structure and ground state.", "r²SCAN can give a metal moments that are too large, or that the real one lacks, and can choose the wrong order."], "structure": {"cell": {"a": 7.512, "b": 3.269, "c": 9.125, "beta": 94.74}, "sites": [["Zr", "2m", 0.2963, 0, 0.5609], ["Zr", "2m", 0.3178, 0, 0.154], ["Co", "2n", 0.4258, 0.5, 0.3661], ["In", "1b", 0, 0.5, 0], ["In", "2n", 0.0417, 0.5, 0.3307], ["In", "2n", 0.3401, 0.5, 0.8568]], "relaxed_in": "r²SCAN", "starting_structure": "a calculated one from the Materials Project", "slab": {"atoms": 44, "thickness_A": 18.2, "surface_cell": {"a": 3.27, "b": 15.02, "gamma": 90.0}}}, "values": {"surface_energy_J_per_m2": 1.28, "work_function_eV": 4.19, "tensile_surface_stress_averaged_over_directions_N_per_m": 1.2, "outer_atoms_move_out_from_slab_middle_A": {"In": -0.01}, "moment_within_spheres_of_topmost_atoms_μB": {"Co": {"least": 0.45, "greatest": 1.03}}, "their_moment_within_spheres_in_the_crystal_μB": {"Co": 1.07}}, "ground_state": {"method": "r²SCAN", "program": "dft", "energy_above_hull_meV_per_atom": 0, "magnetic_order": "antiferromagnetic"}, "notes_on_the_results": {"notes": ["Another cut of this face gives 1.3 J/m², as the mean of its two sides."]}, "run_times": {"this_property": ["The learned potential PET-OMat, first guess at the structure, which DFT may not use (22 atoms): 14 s on 4 vCPUs (Intel Xeon).", "The learned potential PET-OMat, screening and relaxations of candidate slabs, 3 runs (at most 96 atoms): from 84 s (1 face) to 3.5 min (12 faces) on 16 vCPUs (Intel Xeon), summing to 6.5 min.", "r²SCAN relaxation in a fixed cell, 4 runs (spin-polarised, cell with vacuum): from 95 s (22 atoms, 48 k-points, 5 steps) to 8.6 min (44 atoms, 36 k-points, 13 steps) on 16 vCPUs (AMD EPYC), summing to 20 min.", "r²SCAN single point, 7 runs (spin-polarised): from 69 s (22 atoms, 459 k-points) to 11 min (44 atoms, 68 k-points, cell with vacuum) on 16 vCPUs (AMD EPYC), summing to 25 min.", "r²SCAN single point, with its SCF unconverged (44 atoms, 51 k-points, spin-polarised, cell with vacuum): 61 min on 16 vCPUs (AMD EPYC).", "r²SCAN single point (44 atoms, 51 k-points, spin-polarised, cell with vacuum): 51 min on 32 vCPUs (Intel Xeon).", "r²SCAN relaxation in a fixed cell (44 atoms, 24 k-points, spin-polarised, cell with vacuum, 6 steps): 34 min on 16 vCPUs (AMD EPYC).", "Together these used 66 vCPU-hours.", "These runs were for 5 cuts of its faces together."]}}